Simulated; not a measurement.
{"formula": "Au8Zn3", "space_group": "C2/m", "property": "Mössbauer parameters", "of": {"nucleus": "197Au"}, "method": {"name": "r²SCAN", "program": "dft", "known_error": "Those of linear gold(I) were 11 to 38% too small, and those of square-planar gold(III) up to 1.9 mm/s off, most of all where the measured one is near zero."}, "notes": ["Spin–orbit coupling is left out, which can move the gradients at and beside Au. In our tests it moved some heavy elements' by next to nothing, and Bi's in Bi₂Se₃ by over half."], "caution": "Some of these results are doubtful; see the notes after them.", "values": {"sites": {"Au1": {"isomer_shift_mm_per_s": null, "quadrupole_splitting_mm_per_s": -0.72, "Vzz_1e21_V_per_m2": -6.79, "asymmetry": 0.13, "Vzz_axis": "at 88° to its shortest bond (to Zn)"}, "Au2": {"isomer_shift_mm_per_s": null, "quadrupole_splitting_mm_per_s": -0.78, "Vzz_1e21_V_per_m2": -7.1, "asymmetry": 0.45, "Vzz_axis": "at 87° to its shortest bond (to Zn)"}, "Au3": {"isomer_shift_mm_per_s": null, "quadrupole_splitting_mm_per_s": 1.01, "Vzz_1e21_V_per_m2": 9.07, "asymmetry": 0.54, "Vzz_axis": "along b"}, "Au4": {"isomer_shift_mm_per_s": null, "quadrupole_splitting_mm_per_s": 1.54, "Vzz_1e21_V_per_m2": 13.3, "asymmetry": 0.78, "Vzz_axis": "along b"}}}, "structure": {"cell": {"a": 9.669, "b": 3.629, "c": 10.852, "beta": 106.54}, "sites": [["Au", "4i", 0.2017, 0, 0.2799], ["Au", "4i", 0.2924, 0, 0.9182], ["Au", "4i", 0.3762, 0, 0.5473], ["Au", "4i", 0.4567, 0, 0.1861], ["Zn", "2a", 0, 0, 0], ["Zn", "4i", 0.0906, 0, 0.6356]], "relaxed_in": "r²SCAN", "starting_structure": "a calculated one from the Alexandria database"}, "ground_state": {"method": "r²SCAN", "program": "dft", "energy_above_hull_meV_per_atom": 14, "magnetic_order": "none"}, "notes_on_the_results": {"notes": ["The parameters are for atoms at rest. Velocities are for the γ ray of 77.3 keV. The splitting has the sign of eQVzz, for the ground level's tabulated quadrupole moment Q of +547 mb (Stone, IAEA, INDC(NDS)-0833, 2021). A site's number counts its element's sites in the structure's order.", "At Au1 the isomer shift comes out as +0.35 mm/s.", "At Au2 the isomer shift comes out as +0.27 mm/s.", "At Au3 the isomer shift comes out as +0.60 mm/s.", "At Au3, a coarser mesh of k-points changes the quadrupole splitting by 0.07 mm/s.", "At Au4 the isomer shift comes out as +0.44 mm/s.", "By Löwdin's projections in the DFT code, Au2's d orbitals hold 9.77 electrons, and dxy + dx²−y² − (dxz + dyz)/2 − dz² is 0.00, with z along the axis of Vzz; Au3's d orbitals hold 9.78 electrons, and dxy + dx²−y² − (dxz + dyz)/2 − dz² is −0.01, with z along the axis of Vzz; Au4's d orbitals hold 9.79 electrons, and dxy + dx²−y² − (dxz + dyz)/2 − dz² is −0.02, with z along the axis of Vzz. These counts move charge from anions to cations, so they compare only between sites with like neighbours, and to about 0.03 electron. A positive imbalance makes Vzz more positive, but uneven p orbitals, which aren't counted, often outweigh it.", "The isomer shift is against a source in Pt, from the density at the nucleus by a straight line that is fitted to the measured shifts of 12 sites. It misses those by nearly a fifth of their range, so the shift isn't given as a value."]}, "run_times": {"this_property": ["r²SCAN single point with electric field gradients (11 atoms, 1,080 k-points): 47 s on 16 vCPUs (Intel Xeon).", "r²SCAN single point with electric field gradients on a coarser k-mesh as a check (11 atoms, 540 k-points): 46 s on 4 vCPUs (Intel Xeon).", "r²SCAN single point (11 atoms, 540 k-points): 24 s on 16 vCPUs (AMD EPYC).", "Together these used 22 vCPU-minutes."]}}